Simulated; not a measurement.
{"formula": "RbCeGeS4", "space_group": "P2_1/m", "property": "altermagnetism and spin splitting", "method": {"name": "r²SCAN+rVV10", "program": "dft", "known_error": "Its classing of a given order agreed with a second analysis for all 137 antiferromagnets in our tests, so it is as sure as the calculated order and structure."}, "notes": ["These values belong to the calculated collinear order, which may well not be the real one, and another order would have others.", "In the calculated order, spins are opposed in half of the Ce–Ce pairs at 4.46 Å and in half at 5.12 Å. The real crystal's pattern can be another.", "The remaining notes are on the crystal's structure and ground state.", "r²SCAN leaves the 4f electron of trivalent Ce at the Fermi level, which can make an insulator a metal. A partly filled 4f shell has several states in r²SCAN, and a calculation can end in one that is up to 0.1 eV per atom above the lowest.", "r²SCAN+rVV10 can choose the wrong magnetic order, or give one to a crystal that really has none."], "caution": "The crystal's structure or ground state is in some doubt; see the notes after the results.", "values": {"is_altermagnet": false, "largest_spin_moment_within_a_sphere_μB": 0.99}, "structure": {"cell": {"a": 6.606, "b": 6.65, "c": 8.956, "beta": 108.07}, "sites": [["Rb", "2e", 0.234, 0.25, 0.4368], ["Ce", "2e", 0.2637, 0.25, 0.9465], ["Ge", "2e", 0.7122, 0.25, 0.8193], ["S", "2e", 0.9101, 0.25, 0.0699], ["S", "2e", 0.9092, 0.25, 0.663], ["S", "4f", 0.4915, 0.5077, 0.7829]], "relaxed_in": "r²SCAN+rVV10", "starting_structure": "a calculated one from the Alexandria database"}, "ground_state": {"method": "r²SCAN+rVV10", "program": "dft", "energy_above_hull_meV_per_atom": 0, "magnetic_order": "antiferromagnetic"}, "notes_on_the_results": {"notes": ["It isn't an altermagnet, since a translation takes one spin's atoms to the other's, which makes the two spins' bands the same at every k-point. None of the orders that were searched is one.", "The remaining notes are on the crystal's structure and ground state.", "Beside the open 4f shell of trivalent Ce, the gap in r²SCAN+rVV10 usually opens at the 4f levels, and one of this size was typically a third of HSE06's in our tests."]}}